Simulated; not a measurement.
{"formula": "Al2SbAs", "space_group": "I-42d", "property": "point defect", "of": {"defect": "Mg on Al's site"}, "method": {"name": "DD-RSH-CAM supercell at one k-point, with the atoms held where r²SCAN+rVV10 left them after a search in PBEsol, and corrected for its size", "program": "VASP 6.6.1, with our DFT code for the band gap and the permittivities, and pydefect 0.10.1 for the correction", "known_error": "Four deep acceptors' levels were 0.4 to 1.2 eV deeper than measured."}, "notes": ["Charges from +1 to −1 were calculated, in a supercell of 48 atoms whose images lie 11.1 Å apart. There, at one mean-value k-point, away from Γ, VASP relaxed six defect structures with PBEsol, and then, with r²SCAN+rVV10, the best at each charge that the defect held. A relaxation stops, often at its first step in the second functional, once it is predicted to gain under 4 meV more in the first or 8 meV in the second, and that gain is counted. One that runs out of steps may have up to 50 meV left. The size correction (after Kumagai and Oba) uses a static permittivity of 11.0 to 11.1 by axis.", "Only the nearest neighbours are listed, so longer bonds may be left out.", "A shallow level's depth isn't the hybrid's own, since the model takes its mass and permittivity from the study in r²SCAN.", "The remaining notes are on the crystal's structure and ground state.", "The gap in r²SCAN+rVV10 is typically 20 to 30% too narrow, by our tests.", "With spin–orbit coupling a gap in r²SCAN+rVV10 is usually too narrow, so it needn't be nearer the real one than the gap without."], "caution": "Some of these results are doubtful; see the notes after them.", "structure": {"cell": {"a": 5.914, "c": 11.784}, "sites": [["Al", "8d", 0.2763, 0.25, 0.125], ["Sb", "4a", 0, 0, 0], ["As", "4b", 0, 0, 0.5]], "relaxed_in": "r²SCAN+rVV10", "starting_structure": "a calculated one from the Alexandria database"}, "values": {"host_band_gap_eV": 1.91, "stable_charges": [0, -1], "transition_levels": [{"charges": "0/-1", "above_valence_band_eV": 0.04, "below_conduction_band_eV": 1.87, "kind": "shallow acceptor"}]}, "ground_state": {"method": "r²SCAN+rVV10", "program": "our DFT code", "energy_above_hull_meV_per_atom": 18, "magnetic_order": "none"}, "notes_on_the_results": {"notes": ["VASP then ran DD-RSH-CAM on two of the defect's structures and on the perfect cell, with the atoms held. Those are the states that were stable in r²SCAN or might become so, and the hybrid hasn't tested any other charge. The valence-band top is the perfect cell's highest level, moved by r²SCAN's step from its k-point to the true top, and the gap of 1.9 eV is DD-RSH-CAM's by our DFT code. These values leave out spin–orbit coupling, which narrows the ground state's gap by 0.14 eV. DD-RSH-CAM's share of exact exchange falls from 100% at short range to 11% at long range, which is the inverse of the crystal's electronic permittivity, and is half way between at 0.4 Å.", "As the Fermi level rises through the gap, the defect's charge goes from 0 to −1. (0/−1) is shallow: no deeper state of its hole was found, and a hydrogen-like model with a calculated band mass of 0.38 free-electron masses binds it by roughly 0.042 eV. No positive state was found to be stable in the gap.", "Counting from the valence-band top, the study from r²SCAN+rVV10's energies, in HSE06's gap of 1.8 eV, has (0/−1) shallow, about 0.042 eV from the valence-band top by a hydrogen-like model.", "At a charge of −1, it has 2 As at 2.55 Å and 2 Sb at 2.74 Å, where Al had 2 As at 2.47 Å and 2 Sb at 2.65 Å.", "In DD-RSH-CAM some of the charge is in a band at a charge of 0, so that state is left out.", "These further numbers aren't settled. A state at a charge of 0 isn't counted, since some of the charge is in a band. If it is counted, then by DD-RSH-CAM's own states, at 0 and −1, (0/−1) lies 0.29 eV above the valence-band top. The energy of so spread a hole depends on the cell. At its one k-point, the perfect crystal's highest filled level lies 0.17 eV below the valence-band top, and the hole gains up to 0.19 eV by exchange with itself."]}, "run_times": {"this_property": ["Our DFT code, r²SCAN DFPT permittivity and Born charges with their ground state (8 atoms, 75 k-points, 7×7×7 k-mesh for the density and further k-points of its own for the field's response): 73 s on 4 vCPUs (AMD EPYC).", "Our DFT code, RPA@r²SCAN dielectric matrix at one q-point with its ground state (8 atoms, 4 k-points, 860 empty bands, 150 eV screening cutoff): 16 s on 16 vCPUs (AMD EPYC).", "Our DFT code, DD-RSH-CAM single point (8 atoms, 75 k-points): 32 s on 16 vCPUs (AMD EPYC).", "Our DFT code, DD-RSH-CAM's screened stand-in single point with band energies (8 atoms, 75 k-points, bands at 2 k-points): 55 s on 16 vCPUs (AMD EPYC).", "Our DFT code, r²SCAN single point, 2 runs (8 atoms): 6 s (75 k-points) and 6 s (200 k-points) on 4 vCPUs.", "Our DFT code, r²SCAN single point with band energies, 3 runs (8 atoms): from 7 s (75 k-points, bands at 49 k-points) to 8 s (5×5×5 k-mesh, bands at 4 k-points) on 4 vCPUs, summing to 22 s.", "Our DFT code, HSE06 single point with band energies (8 atoms, 75 k-points, bands at 2 k-points): 37 s on 16 vCPUs (AMD EPYC).", "Our DFT code, r²SCAN DFPT Γ-point phonons, permittivity and Born charges with their ground state (8 atoms, 75 k-points, 7×7×7 k-mesh for the density and further k-points of its own for the field's response): 34 s on 16 vCPUs (AMD EPYC).", "pydefect, finite-size charge corrections, 6 runs: 2 to 3 s each on 4 vCPUs (AMD EPYC), summing to 13 s.", "Its runs, timed or not, include those on the perfect crystal, and the semilocal search for the defect's structures."]}}